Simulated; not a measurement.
{"formula": "BiPt2Te2", "space_group": "P6_3/mmc", "property": "plasma frequency and Fermi velocity", "method": {"name": "r²SCAN+rVV10", "program": "The DFT code and BoltzTraP2 26.3.1", "known_error": "In our tests on 28 metals, its plasma frequencies missed the measured ones by 13% in the median and were mostly too high, most of all in the magnets Fe and FeSn, at 1.7 and 2.6 times the measured."}, "notes": ["BoltzTraP2 interpolated the bands from 1288 irreducible k-points. The sums over the Fermi surface are at 300 K, without spin–orbit coupling. The plasma frequency is Drude's, unscreened. All electrons are taken to have one mean free path λ, which isn't calculated. Correlations that make electrons heavier are left out."], "values": {"plasma_frequency_eV": 4.17, "rms_fermi_velocity_1e5_m_per_s": 6.32, "resistivity_times_mean_free_path_1e-16_ohm_m2": 18.4, "lowest_plasma_frequency_eV": 3.9, "highest_plasma_frequency_eV": 4.29, "resistivity_times_mean_free_path_along_best_axis_1e-16_ohm_m2": 17.2, "resistivity_times_mean_free_path_along_worst_axis_1e-16_ohm_m2": 21.2}, "structure": {"cell": {"a": 4.179, "c": 15.913}, "sites": [["Bi", "2c", "1/3", "2/3", 0.25], ["Pt", "4e", 0, 0, 0.1564], ["Te", "4f", "1/3", "2/3", 0.581]], "relaxed_in": "r²SCAN+rVV10", "starting_structure": "a calculated one from the Alexandria database"}, "ground_state": {"method": "r²SCAN+rVV10", "program": "dft", "energy_above_hull_meV_per_atom": 53, "magnetic_order": "none"}, "notes_on_the_results": {"notes": ["The plasma frequency is 4.29 eV in the ab plane and 3.90 along c, with a root mean square of 4.17. On their own k-mesh, these sums have 0.40 states per eV and atom at the Fermi level.", "The resistivity times λ is 17.2 × 10⁻¹⁶ Ω m² in the ab plane and 21.2 along c, with a harmonic mean of 18.4."]}, "run_times": {"this_property": ["r²SCAN+rVV10 single point with band energies (10 atoms, 300 k-points, bands at 32 k-points): 21 s on 4 vCPUs (AMD EPYC).", "r²SCAN+rVV10 single point with band energies, 9 runs (10 atoms, 300 k-points): from 12 s (bands at 90 k-points) to 32 s (bands at 320 k-points) on 16 vCPUs (AMD EPYC), summing to 3.2 min.", "BoltzTraP2, band interpolation and Boltzmann transport, 5 runs (10 atoms, 10 bands): from 4 s (32 irreducible k-points) to 18 s (1,288 irreducible k-points) on 4 vCPUs (Intel Xeon), summing to 41 s.", "Together these used 56 vCPU-minutes."]}}